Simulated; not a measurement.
{"material": "amorphous Si₀.₆P₀.₄O₂.₂ on GaN", "family": "amorphous insulators on GaN and silicon carbide", "design": {"channel": "GaN", "host": "Si", "guest": "P", "share": 0.4, "nitrogen": 0}, "what": "one cell of amorphous Si₀.₆P₀.₄O₂.₂", "formula": "O77P14Si21", "method": "Quenched from the melt with the learned potential PET-MAD, which also gave the vibrations, and relaxed with its cell in r²SCAN (our DFT code). The gap with vibrations is from one snapshot, so its difference from the gap at rest is noisy. A gap is at Γ. It passes over one filled level for every 20 anions, and up to as many empty ones that are spread over fewer than ten atoms. The optical permittivity is from r²SCAN in VASP.", "check_against_measurements": {"summary": "Barriers for holes were compared with 18 photoemission values from three groups, mostly of simple oxides on GaN. A change of insulator within one group's values was 0.63 eV off, against 1.03 eV for predicting no change, but among the metal oxides alone it was hardly better than predicting no change. Barriers for electrons failed the same check (1.6 eV off, no better than no change), and oxynitrides, the interface's own dipole and the other properties are unchecked.", "properties": {"barrier for holes": {"bar": "missed, with an error in a change of 0.63 eV, where 0.5 was allowed and predicting no change gives 1.03", "least_change_taken_as_resolved": "0.65 eV"}}, "failed": {"barrier for electrons": "an error in a change of 1.63 eV, against a bar of 0.50 and 1.60 for predicting no change"}}, "known_limit": "Against 12 measured cases on GaN and SiC, ten of this method's conduction edges were within about 0.8 eV, as often high as low. MgO's was about 3 eV too low, and that of an oxide of Al and Ti 1.5 eV too high. So a change in the barrier for electrons between insulators was no better than predicting none.", "caveats": ["By our own rule, a cell is partly crystallised if its cations' strongest Bragg peak is over half a perfect crystal's. Glassy ones have 0.15 to 0.4 of it, and some lie between.", "The hybrid's gaps of these glasses can miss those of real films by about 2 eV either way. Silica's is 9.9 eV against a measured 8.9 (Afanas'ev and Stesmans, 2000), and MgO's barriers on GaN are 2.3 eV for holes and 0.1 for electrons, against a measured 1.2 and 2.8 (Supardan and colleagues, 2019)."], "quench_ps": 13.8, "partly_crystallised": false, "density_g_cm3": 1.813, "optical_permittivity_zz": 1.853, "gap_ev": {"r2scan": 5.43, "hse06": 6.558, "dielectric_dependent_pbe0": 10.344, "dielectric_dependent_pbe0_with_vibrations": 10.153}, "cations": {"P": {"anions_around": 3.929, "median_bond_angstrom": 1.57}, "Si": {"anions_around": 4.048, "median_bond_angstrom": 1.616}}, "largest_force_left_ev_angstrom": 0.048, "structure_from_learned_potential": {"lattice_angstrom": [[12.833, 0.0, 0.0], [0.0, 12.833, 0.0], [0.0, 0.0, 12.833]], "sites_fractional": [["P", 0.5804, 0.6717, 0.0764], ["O", 0.0499, 0.7869, 0.7654], ["O", 0.0982, 0.6072, 0.7626], ["O", 0.7166, 0.6898, 0.7052], ["O", 0.7184, 0.1505, 0.1054], ["P", 0.4985, 0.8755, 0.7633], ["P", 0.4545, 0.7904, 0.334], ["O", 0.617, 0.1633, 0.8388], ["O", 0.0394, 0.6297, 0.0383], ["O", 0.1286, 0.8959, 0.2822], ["O", 0.8029, 0.2101, 0.5378], ["Si", 0.0254, 0.9459, 0.2192], ["Si", 0.3707, 0.2541, 0.8055], ["O", 0.7537, 0.5084, 0.786], ["O", 0.4575, 0.2692, 0.8925], ["O", 0.8843, 0.3893, 0.5568], ["O", 0.9119, 0.6073, 0.7019], ["O", 0.5858, 0.9913, 0.1223], ["O", 0.2774, 0.0447, 0.6077], ["P", 0.966, 0.5712, 0.1029], ["O", 0.0468, 0.4958, 0.6179], ["O", 0.9342, 0.2379, 0.6794], ["P", 0.1434, 0.0011, 0.3497], ["Si", 0.5098, 0.8953, 0.1466], ["O", 0.9277, 0.958, 0.7523], ["O", 0.607, 0.3712, 0.8097], ["O", 0.0893, 0.1595, 0.7916], ["O", 0.1164, 0.9533, 0.6791], ["O", 0.4174, 0.956, 0.7015], ["O", 0.1362, 0.3805, 0.4808], ["Si", 0.1477, 0.0267, 0.5831], ["Si", 0.3573, 0.4451, 0.6488], ["O", 0.2642, 0.2298, 0.8657], ["O", 0.7744, 0.0622, 0.7643], ["O", 0.7905, 0.9611, 0.1337], ["Si", 0.693, 0.7966, 0.6416], ["P", 0.8218, 0.8468, 0.1623], ["O", 0.435, 0.4276, 0.5481], ["Si", 0.8026, 0.6223, 0.7688], ["O", 0.0731, 0.9365, 0.8918], ["O", 0.8496, 0.5902, 0.0682], ["O", 0.9835, 0.4513, 0.8049], ["Si", 0.8274, 0.9899, 0.6736], ["P", 0.8068, 0.0862, 0.5093], ["O", 0.6389, 0.2904, 0.9981], ["O", 0.5254, 0.9169, 0.8651], ["P", 0.3716, 0.6195, 0.0046], ["Si", 0.3114, 0.8387, 0.0302], ["Si", 0.8033, 0.6873, 0.9996], ["Si", 0.515, 0.518, 0.5949], ["O", 0.353, 0.5176, 0.0476], ["Si", 0.1169, 0.9723, 0.0043], ["O", 0.1266, 0.9741, 0.4702], ["O", 0.6773, 0.6813, 0.0018], ["Si", 0.7246, 0.1031, 0.8675], ["Si", 0.6886, 0.4187, 0.7274], ["P", 0.0049, 0.5316, 0.7283], ["O", 0.2375, 0.0618, 0.333], ["Si", 0.6973, 0.0281, 0.079], ["O", 0.2366, 0.4739, 0.6269], ["O", 0.7063, 0.0129, 0.9544], ["O", 0.3203, 0.7153, 0.0633], ["O", 0.3175, 0.8366, 0.9032], ["O", 0.1237, 0.3256, 0.6732], ["O", 0.3561, 0.7515, 0.2938], ["O", 0.7937, 0.193, 0.9302], ["O", 0.9776, 0.5063, 0.1943], ["O", 0.6643, 0.7703, 0.5219], ["O", 0.491, 0.6548, 0.9891], ["O", 0.3969, 0.1504, 0.7266], ["O", 0.1646, 0.0873, 0.9762], ["O", 0.583, 0.5926, 0.156], ["O", 0.4649, 0.8136, 0.4574], ["O", 0.0335, 0.0441, 0.3044], ["Si", 0.0386, 0.9132, 0.772], ["O", 0.6252, 0.4703, 0.6313], ["O", 0.9293, 0.864, 0.2195], ["O", 0.112, 0.7129, 0.5896], ["O", 0.7597, 0.3188, 0.6922], ["O", 0.4004, 0.9069, 0.0856], ["O", 0.2637, 0.0374, 0.8036], ["O", 0.9028, 0.0437, 0.5786], ["O", 0.8084, 0.0733, 0.3969], ["O", 0.4302, 0.5422, 0.6911], ["O", 0.4953, 0.8897, 0.273], ["O", 0.2008, 0.892, 0.0522], ["O", 0.3579, 0.3481, 0.7273], ["O", 0.5542, 0.7136, 0.3394], ["O", 0.5322, 0.6181, 0.5236], ["O", 0.7908, 0.8682, 0.6595], ["P", 0.849, 0.2962, 0.6102], ["Si", 0.5828, 0.2749, 0.8855], ["O", 0.7251, 0.0339, 0.5808], ["O", 0.4355, 0.771, 0.7567], ["O", 0.8329, 0.6784, 0.8781], ["O", 0.5617, 0.7875, 0.1071], ["P", 0.7502, 0.2466, 0.0339], ["O", 0.3353, 0.6334, 0.8864], ["Si", 0.3297, 0.7419, 0.8224], ["P", 0.1227, 0.7132, 0.7019], ["Si", 0.0583, 0.2172, 0.6822], ["P", 0.3391, 0.0467, 0.7101], ["O", 0.848, 0.7961, 0.0509], ["O", 0.0352, 0.9842, 0.0993], ["O", 0.0989, 0.1415, 0.59], ["O", 0.7479, 0.7847, 0.2215], ["P", 0.1351, 0.4148, 0.5878], ["O", 0.2372, 0.7376, 0.7387], ["O", 0.5857, 0.8574, 0.6837], ["Si", 0.189, 0.1307, 0.8624], ["Si", 0.5618, 0.725, 0.4669], ["O", 0.8184, 0.3228, 0.0807]]}, "structure_after_r2scan": {"lattice_angstrom": [[12.911, 0.619, -1.115], [0.619, 12.775, 0.195], [-1.115, 0.195, 12.654]], "sites_fractional": [["P", 0.6325, 0.6507, 0.1134], ["O", 0.0883, 0.7946, 0.7981], ["O", 0.0908, 0.6082, 0.7672], ["O", 0.7036, 0.7081, 0.7215], ["O", 0.7441, 0.1252, 0.1164], ["P", 0.4945, 0.8572, 0.7647], ["P", 0.4351, 0.8153, 0.2966], ["O", 0.629, 0.1729, 0.8297], ["O", 0.0799, 0.6016, 0.0092], ["O", 0.1686, 0.9392, 0.3061], ["O", 0.7741, 0.2378, 0.5225], ["Si", 0.0579, 0.9509, 0.2166], ["Si", 0.3666, 0.2644, 0.8153], ["O", 0.7489, 0.509, 0.7817], ["O", 0.473, 0.2785, 0.894], ["O", 0.8239, 0.4227, 0.5595], ["O", 0.8935, 0.6183, 0.7141], ["O", 0.6152, 0.9756, 0.1213], ["O", 0.2518, 0.0542, 0.6271], ["P", 0.0342, 0.5128, 0.0514], ["O", 0.0086, 0.5164, 0.6121], ["O", 0.9165, 0.2629, 0.6757], ["P", 0.1253, 0.0367, 0.3697], ["Si", 0.5443, 0.8829, 0.1371], ["O", 0.9146, 0.9194, 0.7257], ["O", 0.6064, 0.3833, 0.8139], ["O", 0.0947, 0.1871, 0.7933], ["O", 0.1007, 0.9658, 0.6893], ["O", 0.4115, 0.9626, 0.7356], ["O", 0.0613, 0.4136, 0.4567], ["Si", 0.1217, 0.039, 0.5936], ["Si", 0.3217, 0.4529, 0.6398], ["O", 0.2775, 0.2409, 0.8844], ["O", 0.7825, 0.0438, 0.7773], ["O", 0.8227, 0.9292, 0.1364], ["Si", 0.6619, 0.8031, 0.6346], ["P", 0.88, 0.8186, 0.1775], ["O", 0.3919, 0.4351, 0.5437], ["Si", 0.7942, 0.6215, 0.7795], ["O", 0.0585, 0.9685, 0.8883], ["O", 0.9198, 0.5458, 0.0741], ["O", 0.9975, 0.4513, 0.8053], ["Si", 0.8028, 0.9908, 0.6644], ["P", 0.7612, 0.1129, 0.5067], ["O", 0.6674, 0.2829, 0.0026], ["O", 0.5525, 0.8552, 0.8731], ["P", 0.4206, 0.6059, 0.0103], ["Si", 0.335, 0.8286, 0.0153], ["Si", 0.8425, 0.6512, 0.0252], ["Si", 0.4642, 0.5299, 0.5892], ["O", 0.4068, 0.5041, 0.0543], ["Si", 0.1326, 0.9841, 0.0012], ["O", 0.1044, 0.9854, 0.479], ["O", 0.726, 0.6421, 0.0496], ["Si", 0.734, 0.0928, 0.8716], ["Si", 0.6698, 0.4285, 0.7273], ["P", 0.9955, 0.5403, 0.7307], ["O", 0.1857, 0.1262, 0.3875], ["Si", 0.7199, 0.0071, 0.0824], ["O", 0.1971, 0.4849, 0.6016], ["O", 0.7079, 0.0034, 0.9539], ["O", 0.3624, 0.7039, 0.056], ["O", 0.3197, 0.8206, 0.8844], ["O", 0.1024, 0.3387, 0.652], ["O", 0.3363, 0.8167, 0.2219], ["O", 0.813, 0.1653, 0.949], ["O", 0.0721, 0.4039, 0.0784], ["O", 0.6197, 0.7509, 0.5227], ["O", 0.5388, 0.6345, 0.0164], ["O", 0.3822, 0.1571, 0.7416], ["O", 0.1784, 0.098, 0.9867], ["O", 0.6415, 0.5809, 0.2061], ["O", 0.4315, 0.8358, 0.4194], ["O", 0.0145, 0.0471, 0.2887], ["Si", 0.0342, 0.9164, 0.7731], ["O", 0.5855, 0.49, 0.6319], ["O", 0.996, 0.8468, 0.2152], ["O", 0.0603, 0.7385, 0.6026], ["O", 0.7333, 0.325, 0.6864], ["O", 0.4354, 0.8931, 0.0526], ["O", 0.2685, 0.0491, 0.827], ["O", 0.8659, 0.0512, 0.575], ["O", 0.7367, 0.0968, 0.3929], ["O", 0.3901, 0.551, 0.683], ["O", 0.5138, 0.888, 0.2575], ["O", 0.2265, 0.8915, 0.0315], ["O", 0.3332, 0.3578, 0.7274], ["O", 0.505, 0.7043, 0.3275], ["O", 0.4591, 0.6337, 0.5137], ["O", 0.7429, 0.8853, 0.6287], ["P", 0.8128, 0.3197, 0.6048], ["Si", 0.5954, 0.2804, 0.885], ["O", 0.6925, 0.078, 0.5871], ["O", 0.4229, 0.7662, 0.7361], ["O", 0.8364, 0.6559, 0.8984], ["O", 0.6134, 0.7719, 0.1288], ["P", 0.7783, 0.2198, 0.0512], ["O", 0.3841, 0.6203, 0.8843], ["Si", 0.3402, 0.7245, 0.8093], ["P", 0.113, 0.7158, 0.712], ["Si", 0.0407, 0.2384, 0.6767], ["P", 0.3281, 0.0553, 0.7327], ["O", 0.8877, 0.7588, 0.0708], ["O", 0.0659, 0.9877, 0.0973], ["O", 0.0615, 0.1542, 0.5886], ["O", 0.8351, 0.7603, 0.2548], ["P", 0.0896, 0.4348, 0.5681], ["O", 0.2362, 0.7033, 0.7266], ["O", 0.5541, 0.863, 0.6703], ["Si", 0.1992, 0.1499, 0.8778], ["Si", 0.5102, 0.7235, 0.4563], ["O", 0.8542, 0.2817, 0.1096]]}, "run_times": ["r²SCAN and HSE06 on the channel's crystal in our DFT code (4 atoms): 11 s on 16 vCPUs (Intel Xeon).", "melt, quench and vibrations of the glass with PET-MAD, 6 runs (112 atoms): 1,747 to 2,928 s each on 4 vCPUs (AMD EPYC).", "r²SCAN relaxation of the glass in our DFT code, 6 runs (112 atoms): 203 to 771 s each on 16 vCPUs (AMD EPYC, Intel Xeon).", "levels of the glass in our DFT code, once with HSE06 and twice with dielectric-dependent PBE0, 6 runs (112 atoms): 220 to 717 s each on 16 vCPUs (AMD EPYC, Intel Xeon).", "melt and quench of the insulator on the channel with PET-MAD, 10 runs (289 atoms): 1,293 to 3,683 s each on 16 vCPUs (AMD EPYC).", "r²SCAN relaxation of the stack in our DFT code, 10 runs (379 atoms): 334 to 2,213 s each on 16 vCPUs (AMD EPYC, Intel Xeon)."]}